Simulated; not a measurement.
{"title": "The residual resistivity of amorphous Ta36Si54N10", "composition, at.%": {"Ta": 35.7, "Si": 54.3, "N": 10.0}, "series": ["The residual resistivity of amorphous Ta–Si–N with Ta:Si about 2:3", "The residual resistivity of amorphous Ta–Si–N with about 10 at.% N"], "method": "The Kubo–Greenwood formula, summed by our own script on the levels and velocities of plane-wave PAW DFT in VASP 6.6.1, in r²SCAN, PBEsol and LDA, all on structures that PBEsol relaxed at 520 eV on 2×2×2 k-points. Each method has one self-consistent run on each cell, on 8 other inequivalent k-points, at 400 eV, with a Gaussian smearing of 0.1 eV and the PBE PAW datasets N, Si and Ta. The runs have no spin, and no moments were tried. A periodic cell conducts perfectly by itself, so each one's conductivity, as a mean over directions, was summed with an added scattering rate η of 0.1 to 0.5 eV (a Lorentzian's half width), and fitted to 1/(ρ + aη) + cη. The result is the cells' mean ρ, and the extrapolation is our own. The atoms are at rest, so it leaves out phonons, as well as grain boundaries, surfaces, spin–orbit coupling and localisation beyond the cell.", "structures found by": "Three glasses of 140 atoms in a cube were quenched on the learned potential PET-MAD-XS, which has no spin, with every mass set to 40 u. Each random packing was held at 4200 K for 4 ps, cooled to 1260 K at a fixed volume, in 20 ps, and then further at zero pressure. The learned potential PET-MAD relaxed its atoms, and PBEsol then relaxed those and its volume. That is a far faster quench than any real one, and a deposited film may be less dense, differently ordered, partly crystalline or of several phases.", "our tests": "We haven't tested the size of the glass's cell, or the speed of its quench.", "lab check": "This method missed its lab check on glasses. r²SCAN (or PBEsol, for one with moments) was off by a factor of 1.5 on average, where our limit for passing is 1.35, against the measured resistivities of 14 amorphous alloys of transition metals with Si, Al or N. It was too low for 12 of them, and sevenfold too low for the richest in Si. It also put two of Ti with Si in the wrong order, among three pairs that differ only in composition. All were of two elements, only one had N, and none had Cu, Ru, Rh, Ir, B, C, O or two transition metals.", "doubts": ["In our lab check, glasses with 65% of Si or more came out too low, by up to sevenfold.", "Some of these results are doubtful; see the notes after them."], "results": {"r²SCAN": {"the residual resistivity, in µΩ·cm": 191, "the same from each cell alone, µΩ·cm": [185, 168, 221], "the same from η of 0.2 to 0.6 eV, µΩ·cm": 192, "states at the Fermi level, per eV and atom": 0.39}, "PBEsol": {"the residual resistivity, in µΩ·cm": 182, "the same from each cell alone, µΩ·cm": [174, 163, 208], "the same from η of 0.2 to 0.6 eV, µΩ·cm": 183, "states at the Fermi level, per eV and atom": 0.42}, "LDA": {"the residual resistivity, in µΩ·cm": 182, "the same from each cell alone, µΩ·cm": [174, 164, 208], "the same from η of 0.2 to 0.6 eV, µΩ·cm": 183, "states at the Fermi level, per eV and atom": 0.43}}, "the methods' range, as % of their mean": 5, "each element's rough share of the states at the Fermi level within the atoms' spheres, in r²SCAN, %": {"Ta": 80, "Si": 17, "N": 3}, "the relaxed cells, in PBEsol": {"density, g/cm³": 9.06, "shortest and typical distance from an atom of the first element to the nearest of the second, Å": {"N–N": [2.49, 2.76], "N–Ta": [1.98, 2.06], "N–Si": [1.75, 2.41], "Ta–Ta": [2.75, 2.93], "Ta–Si": [2.44, 2.56], "Si–Si": [2.26, 2.43]}}, "the first cell": {"vectors, Å": [[12.8, 0.0, 0.0], [0.0, 12.8, 0.0], [0.0, 0.0, 12.8]], "atoms, Å": [["N", 6.09, 10.29, 5.61], ["N", 10.5, 7.77, 12.36], ["N", 12.35, 6.0, 11.04], ["N", 2.19, 2.23, 5.71], ["N", 7.94, 0.09, 11.73], ["N", 12.01, 7.85, 1.65], ["N", 3.31, 5.91, 4.28], ["N", 5.94, 11.31, 10.95], ["N", 12.15, 10.6, 1.96], ["N", 0.98, 8.58, 3.68], ["N", 4.2, 0.22, 12.1], ["N", 10.1, 8.21, 8.75], ["N", 3.57, 7.38, 6.4], ["N", 11.98, 0.1, 4.92], ["Si", 6.68, 7.78, 3.64], ["Si", 12.37, 2.14, 1.0], ["Si", 5.74, 6.84, 11.25], ["Si", 8.91, 2.75, 6.72], ["Si", 1.51, 9.6, 0.26], ["Si", 0.27, 11.29, 7.43], ["Si", 8.39, 5.28, 2.81], ["Si", 5.11, 0.96, 4.01], ["Si", 4.06, 2.93, 2.92], ["Si", 4.65, 2.17, 9.15], ["Si", 3.57, 11.73, 3.34], ["Si", 0.96, 5.44, 7.9], ["Si", 12.7, 10.57, 11.56], ["Si", 7.14, 7.16, 6.02], ["Si", 5.91, 3.08, 11.14], ["Si", 8.04, 0.83, 3.48], ["Si", 10.85, 4.89, 7.92], ["Si", 1.93, 5.61, 0.25], ["Si", 12.58, 0.43, 9.02], ["Si", 6.01, 5.49, 3.24], ["Si", 3.16, 12.33, 7.57], ["Si", 10.89, 2.99, 11.76], ["Si", 2.96, 10.24, 5.76], ["Si", 8.67, 8.78, 1.92], ["Si", 10.75, 12.53, 7.44], ["Si", 8.29, 4.8, 7.97], ["Si", 3.97, 8.01, 2.26], ["Si", 2.86, 9.47, 8.27], ["Si", 0.1, 9.51, 9.36], ["Si", 4.69, 3.47, 0.68], ["Si", 5.92, 3.81, 7.14], ["Si", 11.09, 9.35, 1.25], ["Si", 10.57, 11.51, 9.7], ["Si", 1.14, 7.9, 7.52], ["Si", 5.95, 11.76, 2.56], ["Si", 3.22, 5.66, 10.89], ["Si", 0.34, 5.14, 5.55], ["Si", 5.97, 0.34, 7.99], ["Si", 0.87, 5.19, 2.65], ["Si", 1.59, 0.48, 1.67], ["Si", 10.41, 5.37, 5.14], ["Si", 0.17, 2.78, 3.36], ["Si", 7.74, 8.49, 10.61], ["Si", 2.31, 1.22, 9.0], ["Si", 2.0, 7.86, 10.37], ["Si", 5.32, 3.48, 4.85], ["Si", 8.3, 12.15, 5.61], ["Si", 6.15, 8.97, 1.57], ["Si", 10.59, 1.35, 2.38], ["Si", 9.19, 3.11, 3.82], ["Si", 1.31, 3.21, 11.56], ["Si", 11.31, 4.68, 2.79], ["Si", 5.16, 4.78, 9.37], ["Si", 9.49, 12.08, 1.76], ["Si", 7.78, 10.65, 0.51], ["Si", 3.23, 9.89, 11.2], ["Si", 0.37, 2.59, 8.14], ["Si", 8.68, 11.01, 7.86], ["Si", 5.45, 11.87, 12.78], ["Si", 0.78, 12.02, 5.0], ["Si", 10.88, 0.43, 11.4], ["Si", 4.84, 8.44, 9.5], ["Si", 11.19, 3.32, 6.13], ["Si", 8.95, 10.36, 3.71], ["Si", 6.94, 9.55, 8.53], ["Si", 10.15, 10.92, 12.41], ["Si", 5.71, 6.62, 1.03], ["Si", 7.95, 5.89, 0.21], ["Si", 7.26, 3.42, 0.26], ["Si", 10.66, 9.34, 5.03], ["Si", 3.41, 4.41, 7.04], ["Si", 8.66, 0.29, 8.91], ["Si", 0.51, 0.82, 11.36], ["Si", 9.07, 6.85, 9.57], ["Si", 9.69, 3.77, 9.79], ["Si", 11.89, 7.46, 6.36], ["Ta", 2.55, 3.79, 9.31], ["Ta", 2.47, 1.08, 3.99], ["Ta", 10.39, 8.92, 10.7], ["Ta", 7.48, 4.98, 10.65], ["Ta", 6.7, 2.92, 2.73], ["Ta", 3.56, 5.49, 2.22], ["Ta", 5.01, 8.87, 6.77], ["Ta", 12.06, 7.08, 3.77], ["Ta", 3.57, 2.07, 11.6], ["Ta", 9.62, 3.6, 1.17], ["Ta", 9.12, 7.41, 4.16], ["Ta", 3.39, 6.74, 8.32], ["Ta", 10.19, 6.69, 1.4], ["Ta", 12.15, 12.35, 0.71], ["Ta", 2.5, 4.01, 4.6], ["Ta", 4.28, 0.82, 1.48], ["Ta", 8.06, 11.08, 10.59], ["Ta", 0.26, 1.68, 5.71], ["Ta", 8.59, 1.95, 11.38], ["Ta", 7.93, 9.54, 5.95], ["Ta", 12.63, 7.6, 12.27], ["Ta", 7.39, 0.54, 0.94], ["Ta", 10.24, 5.83, 11.54], ["Ta", 10.18, 1.07, 5.08], ["Ta", 4.87, 11.02, 9.21], ["Ta", 2.0, 3.14, 1.38], ["Ta", 7.68, 4.73, 5.36], ["Ta", 6.09, 0.54, 10.68], ["Ta", 3.94, 1.93, 6.64], ["Ta", 0.48, 9.48, 5.46], ["Ta", 6.67, 6.86, 8.55], ["Ta", 1.8, 11.47, 9.58], ["Ta", 6.87, 1.59, 5.76], ["Ta", 12.34, 4.26, 9.98], ["Ta", 2.29, 12.09, 12.3], ["Ta", 12.39, 4.67, 0.11], ["Ta", 9.5, 6.96, 7.09], ["Ta", 2.84, 7.87, 4.55], ["Ta", 4.95, 11.93, 5.85], ["Ta", 10.89, 9.72, 7.62], ["Ta", 7.39, 2.48, 8.89], ["Ta", 1.23, 10.55, 2.8], ["Ta", 1.35, 7.66, 1.88], ["Ta", 11.32, 11.53, 3.6], ["Ta", 5.0, 9.7, 3.9], ["Ta", 11.93, 7.08, 9.17], ["Ta", 4.88, 5.95, 5.67], ["Ta", 3.81, 10.28, 1.17], ["Ta", 5.72, 9.47, 11.83], ["Ta", 3.48, 7.59, 12.53]]}, "notes_on_the_results": {"doubts": ["Its Si atoms have on average 0.1 N within 2.2 Å. So fast a quench keeps much of the melt's chemical order, and a real film may have more such bonds, and another resistivity."]}, "run_times": ["melting and quenching, on the learned potential PET-MAD-XS, 3 runs (140 atoms): 1,080 to 1,108 s each on 4 vCPUs (AMD EPYC).", "relaxations with the learned potential PET-MAD, and not DFT, 3 runs (140 atoms): 29 to 48 s each on 4 vCPUs (AMD EPYC).", "PBEsol relaxation, in VASP, 8 runs (140 atoms): 214 to 2,011 s each on 32 vCPUs (AMD EPYC).", "r²SCAN single point with optical matrix elements, in VASP, 3 runs (140 atoms): 478 to 622 s each on 32 vCPUs (AMD EPYC).", "PBEsol single point with optical matrix elements, in VASP, 3 runs (140 atoms): 468 to 684 s each on 32 vCPUs (AMD EPYC).", "LDA single point with optical matrix elements, in VASP, 3 runs (140 atoms): 444 to 480 s each on 32 vCPUs (AMD EPYC)."]}